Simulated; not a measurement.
{"formula": "LaYPdSe3", "space_group": "P2_1/m", "property": "relaxed structure and formation energy", "method": {"name": "r²SCAN", "program": "dft", "known_error": "On compounds other than oxides and halides in our tests, it missed measured formation enthalpies by 0.06 eV per atom and volumes by 1.6% on average. Its competing phases and elements may have used any of our builds. Put on one zero, their energies agreed within 0.13 meV per atom in nine of ten, but about one magnetic run in fifty ended in another state."}, "notes": ["A learned potential took the relaxation's first steps, and DFT finished it. No distortion of lower symmetry was looked for, except any that an order of spins or orbitals brings, so the crystal may be unstable against one.", "The hull is built from a list of measured and predicted phases of these elements, in the same method. Most of those were relaxed by a learned potential and then loosely by DFT, which in a few left the potential's cell as it was.", "In our tests the cohesive energies of 22 transition metals missed by 0.4 eV per atom on average, and a compound carries its elements' errors in proportion.", "A label such as Se1 counts that element's sites, in the structure's order.", "Our list of phases has no other structure of this formula, so none was compared."], "caution": "Some of these results are doubtful; see the notes after them.", "structure": {"cell": {"a": 8.107, "b": 4.063, "c": 9.229, "beta": 103.53}, "sites": [["La", "2e", 0.1932, 0.25, 0.2681], ["Y", "2e", 0.6827, 0.25, 0.1774], ["Pd", "2e", 0.0927, 0.25, 0.5966], ["Se", "2e", 0.0848, 0.25, 0.8708], ["Se", "2e", 0.5783, 0.25, 0.8491], ["Se", "2e", 0.7339, 0.25, 0.4862]], "relaxed_in": "r²SCAN", "before_relaxation": {"source": "a calculated one from the Alexandria database", "space_group": "P2_1/m", "cell": {"a": 8.048, "b": 4.065, "c": 9.341, "beta": 103.05}, "sites": [["La", "2e", 0.1945, 0.25, 0.2736], ["Y", "2e", 0.6827, 0.25, 0.176], ["Pd", "2e", 0.093, 0.25, 0.598], ["Se", "2e", 0.0799, 0.25, 0.8694], ["Se", "2e", 0.5812, 0.25, 0.8501], ["Se", "2e", 0.73, 0.25, 0.4825]]}}, "values": {"formation_energy_eV_per_atom": -1.871, "energy_above_hull_meV_per_atom": 29, "cohesive_energy_eV_per_atom": 5.16, "band_gap_eV": 0.17, "gap_is_direct": false, "least_direct_gap_eV": 0.22, "density_g_per_cm3": 6.42, "volume_Å3_per_atom": 24.63, "magnetic_order": "none", "dimensions_of_bonding": 3, "is_polar": false, "nearest_neighbours_Å": {"Pd–Se": 2.55, "Y–Se": 2.78, "La–Se": 3.0}, "neighbours": {"La": "7 Se (6 at 3.00 to 3.11 and 1 at 3.56 Å) and 3 Pd (1 at 3.32 and 2 at 3.52 Å)", "Y": "6 Se at 2.78 to 2.95 Å and 2 Pd at 3.16 Å [YSe₆ octahedron, angles 83 to 102°]", "Pd": "4 Se (1 at 2.55, 2 at 2.68 and 1 at 2.85 Å), 2 Pd at 2.88 Å, 2 Y at 3.16 Å and 3 La (1 at 3.32 and 2 at 3.52 Å) [PdSe₄ tetrahedron, uneven bonds, angles 95 to 117°]", "Se1": "1 Pd at 2.55 Å, 2 Y at 2.88 Å and 3 La (2 at 3.08 and 1 at 3.56 Å)", "Se2": "3 Y (2 at 2.90 and 1 at 2.95 Å) and 2 La at 3.11 Å", "Se3": "3 Pd (2 at 2.68 and 1 at 2.85 Å), 1 Y at 2.78 Å and 2 La at 3.00 Å"}, "lowest_mixture_of_other_formulas": [{"formula": "LaY3Se6", "space_group": "P2_1/m", "share_of_atoms": 0.417, "formation_energy_eV_per_atom": -2.243, "structure_is_by_analogy": true}, {"formula": "La3YSe6", "space_group": "Pnnm", "share_of_atoms": 0.417, "formation_energy_eV_per_atom": -2.318, "structure_is_by_analogy": true}, {"formula": "Pd", "share_of_atoms": 0.167}], "energy_above_that_mixture_meV_per_atom": 29}, "notes_on_the_results": {"notes": ["With a gap as narrow as this crystal's, r²SCAN can put the wrong valley lowest, as it does in Ge.", "Through its 7 Se, La shares faces with 2 La, edges with 2 La, 4 Y and 3 Pd, and corners with 6 Y and 3 Pd. Through its 6 Se, Y shares edges with 4 La, 4 Y and 2 Pd, and corners with 6 La and 1 Pd. Through its 4 Se, Pd shares edges with 3 La, 2 Y and 2 Pd, and corners with 3 La, 1 Y and 2 Pd (Pd–Se–Pd 99°).", "The formation energy is relative to double hcp La, hcp Y (ferromagnetic in r²SCAN, unlike the real metal; the moments lower that metal by about 40 meV per Y atom), fcc Pd (ferromagnetic in r²SCAN, unlike the real metal; the moments lower that metal by about 10 meV per Pd atom) and trigonal Se.", "No moments survive from a start with parallel spins.", "The band gap is indirect, from Γ to the zone-boundary point k = (0, 0, 0.5). The least direct gap lies at the zone-boundary point k = (0, 0, 0.5). Here k is in the reciprocal axes of the conventional cell.", "In r²SCAN, a gap as narrow as this crystal's is often half the real one, or less."]}, "run_times": {"relaxation_and_ground_state": ["The learned potential PET-MAD, first guess at the structure, which DFT may not use (12 atoms): 12 s on 4 vCPUs (AMD EPYC).", "r²SCAN single point, 5 runs (12 atoms): from 13 s (36 k-points, light settings) to 31 s (144 k-points) on 4 vCPUs, summing to 1.9 min.", "r²SCAN relaxation (12 atoms, 72 k-points, 7 steps): 10 s on 16 vCPUs (AMD EPYC).", "r²SCAN single point with band energies (12 atoms, 80 k-points, bands at 147 k-points): 21 s on 16 vCPUs (AMD EPYC).", "r²SCAN single point with band energies (12 atoms, 80 k-points, bands at 24 k-points): 29 s on 4 vCPUs (AMD EPYC).", "Together these used 18 vCPU-minutes."]}}